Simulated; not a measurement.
{"step": "SiH2N(C(CH3)(NCH(CH3)2))(CH(CH3)2)* → iPr-amd* + SiH2*", "abbreviations": {"iPr-amd": "N,N'-diisopropylacetamidinate, C8H17N2"}, "face": "CoSi(100)", "about": "Part of a network of reactions for the thermal atomic layer deposition of CoSi on itself. The slab was cut from the crystal at rev-vdW-DF2's lattice (a = 4.419 Å), and is 7.5 Å thick, with its lowest 50% of atoms held and Co and Si outermost. In rev-vdW-DF2 it had the lowest surface energy, by only 1 to 3%, of 29 endings of 6 low-index faces that aren't polar, each in its smallest cell, at chemical potentials midway between those of the film's equilibria with its two neighbouring solids. In rev-vdW-DF2's tests of this slab with Cl, CO and an adatom, a finer k-mesh than the energies' moved an energy of adsorption by up to 0.008 eV (0.5%), a wider cell (where the site was the same) by 0.005 eV (0.3%), and more held layers by 0.01 eV (0.7%), where the percentages are of those energies' mean size. The clean slab has no moment in rev-vdW-DF2, but r²SCAN+rVV10 has a magnetic state that is 20 meV an atom lower, which isn't used.", "method": "Plane-wave PAW DFT in our DFT code. rev-vdW-DF2 made the structures and vibrations, from starts that learned potentials proposed, and r²SCAN+rVV10, optB88-vdW and RPBE are single points on those structures. optB88-vdW is close kin to rev-vdW-DF2, so their agreement shows little, and RPBE has no dispersion, so it binds large fragments too weakly. A star marks what is adsorbed. Each fragment is alone in its cell on a clean face, where a film that grows is crowded and rough. Energies are electronic, with no zero-point energy unless they say so. The slab is Co64Si64, with its lowest 64 atoms held, in a cell of 1.56 nm² by 25 Å, with a dipole correction. Its k-mesh is 2×2 shifted for structures and 2×2 shifted for energies, which are extrapolated from a Gaussian smearing of 0.2 eV. Each energy had a search for lower electronic states. rev-vdW-DF2's also tested for a magnet, and the other methods have spin only where it found one. Wavenumbers are with the slab held still, so by the reduced mass the stretch of a bond to one of its atoms is too low, by up to about half where that atom is much the lighter. Reactants and products are each at their lowest found, and apart, from runs that aren't among those timed here. Atoms count as bonded within 1.22 times the sum of their covalent radii plus 0.1 Å, and hollows of different stacking aren't told apart.", "search": "The learned potential PET-MAD began 18 scans and 40 guesses with the bonds half made, and refined the lowest, which it also tried at 24 other places. Another learned potential climbed from 32 copies of the lowest tops. DFT tried 3 of the lowest paths, and a lower one may exist. Moves between sites and conformers are taken to be faster than the step. One calculator jumped between all these structures, which is the likely cause of any warning on its trajectory's energy.", "known_errors": ["Against 15 barriers of small molecules on Ru, Rh, Ir and NiAl, derived from measurements (three are those of functionals that match molecular beams, one of them RPBE), the mean absolute error was 0.41 eV (46% of the mean size) in rev-vdW-DF2, 0.50 (55%) in r²SCAN+rVV10, 0.35 (39%) in optB88-vdW and 0.16 (18%) in RPBE. On average rev-vdW-DF2 put the 7 from the gas 0.56 eV (77%) too low, the 5 splittings on the surface 0.29 eV (31%) too low and the 3 recombinations 0.28 eV (22%) too high. In rev-vdW-DF2, 29 differences between them of over 0.2 eV (0.87 on average) were 58% off, and 86% had the right sign. So rev-vdW-DF2 missed our pass mark (0.2 eV and 25%, with differences under 50% off and 85% right in sign). RPBE met it. Trends between faces are barely tested. No measured case had a halogen, a precursor or a large ligand, or was on Mo or a silicide.", "A random 162 steps were searched again on PET-MAD alone, about three times as hard and from another seed. In rev-vdW-DF2 its top was over 0.1 eV lower (about 14% of a typical barrier) in 24, and that much higher in 11. Only 10 of the lower ones were converged saddles that lead to the products, and those were at most 0.5 eV lower.", "As a test of the program alone, VASP made r²SCAN+rVV10 single points on the same structures for 1099 steps of smaller fragments without spin. Its barriers differed from our DFT code's by a mean 0.004 eV (0.6% of their mean size), and by at most 0.03."], "outcome": "The top is a saddle that was converged on DFT's forces, with a negative curvature along its mode. DFT relaxations from its two sides gave the structures before and after it. Those could stop at 0.05 eV/Å, so either may be a shelf and no true minimum.", "top_above_the_reactants_eV": {"rev-vdW-DF2": 0.19, "r²SCAN+rVV10": 0.06, "optB88-vdW": 0.36, "RPBE": 0.19, "range": "0.30 eV, 150% of their mean size (0.30 eV without RPBE)"}, "reaction_energy_eV": {"rev-vdW-DF2": -0.29, "r²SCAN+rVV10": -0.49, "optB88-vdW": -0.14, "RPBE": -0.51, "range": "0.37 eV, 103% of their mean size (0.35 eV without RPBE)", "signs": "agree"}, "rates": {"about": "By transition-state theory, at kT/h over the highest in free energy of the top and the two sides, with no tunnelling, diffusion or count of equivalent paths. Where two fragments meet, a constant is per site, and is to be multiplied by both coverages. The adsorbate's atoms vibrate harmonically on a rigid slab, with imaginary modes and those under 50 cm⁻¹ raised to that, which understates the entropy of what is loosely bound.", "°C": [200, 300, 400], "forward": {"rev-vdW-DF2_zero_point_change_to_the_top_eV": -0.05, "rev-vdW-DF2_prefactor_over_the_top_at_300_°C_per_s": "9.2e+11", "log10_rate_constant_per_s": {"rev-vdW-DF2": [10.5, 10.7, 10.9], "r²SCAN+rVV10": [11.8, 11.8, 11.9], "optB88-vdW": [8.6, 9.2, 9.6], "RPBE": [10.4, 10.7, 10.9], "range": [3.2, 2.6, 2.3], "range_without_RPBE": [3.2, 2.6, 2.3]}}, "backward": {"rev-vdW-DF2_zero_point_change_to_the_top_eV": -0.01, "rev-vdW-DF2_prefactor_over_the_top_at_300_°C_per_s": "6.2e+11", "log10_rate_constant_per_s": {"rev-vdW-DF2": [6.9, 7.7, 8.3], "r²SCAN+rVV10": [6.0, 7.0, 7.7], "optB88-vdW": [6.5, 7.4, 8.0], "RPBE": [4.4, 5.7, 6.6], "range": [2.5, 2.0, 1.7], "range_without_RPBE": [0.9, 0.7, 0.6]}}}, "in_rev-vdW-DF2": {"apart": {"SiH2N(C(CH3)(NCH(CH3)2))(CH(CH3)2)*": "N to 1 Co; N to 1 Si; Si to 1 Co and 1 Si", "iPr-amd*": "N to 1 Co; N to 1 Si", "SiH2*": "Si to 2 Co and 1 Si; H to 1 Co"}, "along_the_path": {"before": {"eV_against_the_top_on_the_structures_mesh": -0.04, "parting_N17–Si18_Å": 2.02, "bonded": "N to 1 Co; N to 1 Si; Si to 2 Co and 3 Si; H to 1 Co"}, "top": {"eV_against_the_top_on_the_structures_mesh": 0.0, "parting_N17–Si18_Å": 2.33, "bonded": "N to 1 Co; N to 1 Si; Si to 2 Co and 1 Si; H to 1 Co"}, "after": {"eV_against_the_top_on_the_structures_mesh": -0.18, "parting_N17–Si18_Å": 3.15, "bonded": "N to 1 Co; N to 1 Si; Si to 2 Co and 1 Si; H to 1 Co"}}, "at_the_top": {"bonds_to_the_slab_Å": {"N6–Co(s)": [1.94], "N17–Si(s)": [1.96], "Si18–Co(s)": [2.23, 2.27], "Si18–Si(s)": [2.45], "H20–Co(s)": [1.63]}, "own_bonds_Å": {"C1–C5": 1.5, "C5–N6": 1.31, "N6–C7": 1.5, "C7–C9": 1.53, "C7–C13": 1.53, "C5–N17": 1.41, "N17–Si18": 2.33, "Si18–H19": 1.48, "Si18–H20": 1.71, "N17–C21": 1.52, "C21–C23": 1.53, "C21–C27": 1.54}, "bader_charge_e": -0.3, "bader_charges_e": {"C1": 0.03, "C5": 0.94, "N6": -1.08, "C7": 0.3, "C9": 0.02, "C13": 0.02, "N17": -1.32, "Si18": 1.46, "C21": 0.29, "C23": 0.01, "C27": 0.02}, "work_function_eV": {"clean": 4.79, "with_it": 3.67}, "d_band_centre_of_the_bonded_atoms_when_clean_eV": -1.15, "largest_move_of_a_slab_atom_Å": 0.2, "wavenumbers_cm-1": "76i 49 78 83 110 120 142 154 167 173 188 207 210 218 237 266 274 315 332 339 349 392 399 428 441 446 489 509 561 599 692 736 754 791 853 883 893 903 925 936 972 999 1011 1026 1094 1101 1111 1119 1133 1148 1226 1284 1324 1324 1343 1349 1354 1362 1369 1384 1387 1416 1423 1425 1431 1444 1447 1449 1462 1465 1520 1542 2185 2704 2901 2936 2938 2948 2950 2961 2973 2999 3001 3011 3017 3020 3021 3028 3053 3137", "structure_Å": "C1 0.00 0.00 4.21; H2 -0.17 0.99 4.64; H3 -0.82 -0.66 4.53; H4 0.93 -0.39 4.62; C5 0.04 0.06 2.70; N6 1.12 -0.16 2.00; C7 2.46 -0.31 2.65; H8 3.14 -0.35 1.78; C9 2.89 0.93 3.43; H10 3.98 0.87 3.62; H11 2.73 1.84 2.82; H12 2.39 1.06 4.39; C13 2.67 -1.64 3.38; H14 2.27 -1.67 4.40; H15 2.22 -2.47 2.81; H16 3.75 -1.84 3.44; N17 -1.17 0.30 2.03; Si18 -2.46 -1.51 1.33; H19 -3.18 -1.43 2.62; H20 -1.63 -2.97 1.64; C21 -2.20 1.21 2.67; H22 -3.03 1.17 1.94; C23 -1.71 2.66 2.72; H24 -2.51 3.33 3.04; H25 -1.32 3.02 1.74; H26 -0.85 2.78 3.41; C27 -2.83 0.84 4.03; H28 -2.98 -0.24 4.16; H29 -2.27 1.23 4.88; H30 -3.83 1.31 4.06; Co(s) 1.18 -0.33 0.07; Si(s) -0.93 0.72 0.13; Co(s) -2.54 -0.85 -0.79; Si(s) -4.24 -2.48 -0.04; Co(s) -1.93 -3.33 0.08"}}, "notes": ["Whatever has over nine atoms other than H is in a wider cell than the rest. Each energy is taken against its own cell's clean slab."], "run_times": ["a search for a fragment's poses with the learned potential PET-MAD (158 atoms): 1,540 s on 16 vCPUs (AMD EPYC).", "a search for a step's saddles with the learned potential PET-MAD (158 atoms): 1,207 s on 16 vCPUs (Intel Xeon).", "rev-vdW-DF2 search for a saddle and its ends in our DFT code, with the learned potential PET-MAD choosing the steps (158 atoms): 1,916 s on 16 vCPUs (Intel Xeon).", "rev-vdW-DF2 relaxation of a slab in our DFT code (128 atoms): 64 s on 16 vCPUs (AMD EPYC).", "rev-vdW-DF2 single point on a slab in our DFT code, with a search for lower electronic states, 3 runs (128 to 158 atoms): 55 to 6,324 s each on 16 vCPUs (AMD EPYC, Intel Xeon).", "r²SCAN+rVV10 single point on a slab in our DFT code, with a search for lower electronic states, 2 runs (128 to 158 atoms): 196 to 564 s each on 16 vCPUs (AMD EPYC, Intel Xeon).", "optB88-vdW single point on a slab in our DFT code, with a search for lower electronic states, 2 runs (128 to 158 atoms): 63 to 291 s each on 16 vCPUs (AMD EPYC, Intel Xeon).", "RPBE single point on a slab in our DFT code, with a search for lower electronic states, 2 runs (128 to 158 atoms): 41 to 44 s each on 16 vCPUs (AMD EPYC).", "searches for saddles and their ends with a learned potential, and not DFT (158 atoms): 22 s on one shared H100.", "rev-vdW-DF2 force constants of an adsorbate by finite differences in our DFT code, 5 runs (158 atoms): 954 to 1,186 s each on 16 vCPUs (AMD EPYC)."]}